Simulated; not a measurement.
{"formula": "Cs2NaTiF6", "space_group": "C2/m", "property": "electric field gradients and quadrupole couplings", "method": {"name": "r²SCAN+U (U = 1.4 eV on Ti)", "program": "dft", "known_error": "In our tests on 74 crystals, none a known magnet or with a U, 83 quadrupole couplings lay typically 10% from the measured ones, but small ones can be far off, and in four salts with nearly degenerate d orbitals Fe's Mössbauer splittings were mostly 1.6 to 3 times too large."}, "notes": ["The gradients are for atoms at rest. Vzz is the tensor's principal value of largest size. A coupling is the size of eQVzz/h, for the isotope's tabulated quadrupole moment Q (Stone, IAEA, INDC(NDS)-0833, 2021). A site's number counts its element's sites in the structure's order.", "The gradients are those of the magnetic state, whose order, uneven filling of the orbitals or slight distortion can give a site a gradient or an asymmetry that the structure's symmetry forbids. Where it makes a site's atoms differ, the largest is given. An NQR line leaves out the hyperfine field of that order, which would split it.", "The remaining notes are on the crystal's structure and ground state.", "In our tests on five chlorides and bromides, the gap in r²SCAN with a U was up to 1.5 eV too narrow. We have tested no fluoride, whose gap may be several eV too narrow.", "r²SCAN+U can choose the wrong magnetic order, or give one to a crystal that really has none.", "A U can give moments to a compound with one d electron that really has none, as it does the metal SrVO₃, and VO₂, whose ions really pair.", "With a U, an order of the d orbitals can distort a crystal far more than it really does."], "caution": "Some of these results are doubtful; see the notes after them.", "values": {"sites": {"Cs1": {"Vzz_1e21_V_per_m2": 0.84, "asymmetry": 0.56, "isotope": "133Cs", "quadrupole_coupling_size_MHz": 0.069, "highest_NQR_line_MHz": 0.014}, "Cs2": {"Vzz_1e21_V_per_m2": 1.19, "asymmetry": 0.12, "isotope": "133Cs", "quadrupole_coupling_size_MHz": 0.098, "highest_NQR_line_MHz": 0.021}, "Cs3": {"Vzz_1e21_V_per_m2": -1.57, "asymmetry": 0.26, "isotope": "133Cs", "quadrupole_coupling_size_MHz": 0.13, "highest_NQR_line_MHz": 0.028}, "Na1": {"Vzz_1e21_V_per_m2": 0.2, "asymmetry": 0.9, "Vzz_axis": "along c", "isotope": "23Na", "quadrupole_coupling_size_MHz": 0.506, "highest_NQR_line_MHz": 0.285}, "Na2": {"Vzz_1e21_V_per_m2": -0.21, "asymmetry": 0.18, "Vzz_axis": "towards a neighbouring F", "isotope": "23Na", "quadrupole_coupling_size_MHz": 0.533, "highest_NQR_line_MHz": 0.268}, "Ti1": {"Vzz_1e21_V_per_m2": 8.49, "asymmetry": 0.38, "isotope": "49Ti", "quadrupole_coupling_size_MHz": 50.7, "highest_NQR_line_MHz": 10.7}, "Ti2": {"Vzz_1e21_V_per_m2": 9.16, "asymmetry": 0.21, "isotope": "49Ti", "quadrupole_coupling_size_MHz": 54.7, "highest_NQR_line_MHz": 11.7}, "F1": {"Vzz_1e21_V_per_m2": 4.59, "asymmetry": 0.49}, "F2": {"Vzz_1e21_V_per_m2": 4.85, "asymmetry": 0.54}, "F3": {"Vzz_1e21_V_per_m2": 4.28, "asymmetry": 0.37}, "F4": {"Vzz_1e21_V_per_m2": 4.28, "asymmetry": 0.28}, "F5": {"Vzz_1e21_V_per_m2": 4.42, "asymmetry": 0.31}, "F6": {"Vzz_1e21_V_per_m2": 3.96, "asymmetry": 0.35}}}, "structure": {"cell": {"a": 10.856, "b": 6.289, "c": 15.175, "beta": 90.34}, "sites": [["Cs", "4i", 0.0056, 0, 0.7512], ["Cs", "4i", 0.3302, 0, 0.3966], ["Cs", "4i", 0.3333, 0, 0.0889], ["Na", "2a", 0, 0, 0], ["Na", "4i", 0.3371, 0, 0.6437], ["Ti", "2c", 0, 0, 0.5], ["Ti", "4i", 0.3363, 0, 0.8401], ["F", "4i", 0.1549, 0, 0.5738], ["F", "4i", 0.1825, 0, 0.9142], ["F", "4i", 0.4817, 0, 0.7581], ["F", "8j", 0.0729, 0.2283, 0.4274], ["F", "8j", 0.0912, 0.2681, 0.0889], ["F", "8j", 0.2338, 0.2829, 0.2403]], "relaxed_in": "r²SCAN+U (U = 1.4 eV on Ti)", "starting_structure": "a measured one from the Crystallography Open Database"}, "ground_state": {"method": "r²SCAN+U", "program": "dft", "energy_above_hull_meV_per_atom": 0, "magnetic_order": "ferromagnetic", "kind_of_order_is_decided_in_this_method": false}, "notes_on_the_results": {"notes": ["Where the asymmetry is near 1, Vzz's sign and axis say little.", "The remaining notes are on the crystal's structure and ground state.", "The crystal's relaxation began in space group P-3m1 with 30 atoms in the primitive cell, and didn't keep that symmetry.", "The magnetic order is undecided, since the lowest states are too close to rank with confidence.", "The electrons with a U may settle in several states, and this is the lowest that a search found in this cell."]}, "run_times": {"this_property": ["r²SCAN+U single point with electric field gradients (30 atoms, 72 k-points, spin-polarised): 41 s on 16 vCPUs (AMD EPYC)."]}}